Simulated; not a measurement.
{"formula": "YbPd2Al3", "space_group": "P6/mmm", "property": "a calculation that gave no result", "of": {"calculation": "a sum over the Fermi surface"}, "method": {"name": "a sum over the Fermi surface, for the crystal as relaxed in r²SCAN", "program": "dft"}, "notes": ["The remaining notes are on the crystal's structure and ground state.", "r²SCAN binds trivalent Yb too weakly, by about 0.6 eV for each Yb atom beyond its usual error, and divalent YbCl₂ by 0.4, in our tests against measurement. It also puts Yb's filled 4f levels too high, which narrows the gap of a compound of divalent Yb or closes it."], "caution": "The crystal's structure or ground state is in some doubt; see the notes after the results.", "structure": {"cell": {"a": 9.295, "c": 4.237}, "sites": [["Yb", "1a", 0, 0, 0], ["Yb", "2d", "1/3", "2/3", 0.5], ["Pd", "6l", 0.184, 0.368, 0], ["Al", "3f", 0.5, 0, 0], ["Al", "6k", 0.3042, 0, 0.5]], "relaxed_in": "r²SCAN", "starting_structure": "a measured one from the Crystallography Open Database"}, "ground_state": {"method": "r²SCAN", "program": "dft", "energy_above_hull_meV_per_atom": 0, "magnetic_order": "antiferromagnetic", "kind_of_order_is_decided_in_this_method": false}, "notes_on_the_results": {"notes": ["It was stopped before it finished.", "The remaining notes are on the crystal's structure and ground state.", "The magnetic order is undecided, since the lowest states are too close to rank with confidence. DFT often gives a metal weak moments that the real one lacks, so this one's may not be real.", "Spin–orbit coupling takes the ground state's density of states at the Fermi level from 1.04 to 1.70 per eV per atom. So large a change may come from a sharp peak, and is then unreliable.", "Spin–orbit coupling takes the ground state's largest spin moment from 0.29 to 0.20 μB."]}, "run_times": {"this_calculation": ["r²SCAN single point with band energies, with its SCF unconverged, 49 runs (36 atoms, 216 k-points, spin-polarised): from 5.5 min to 21 min (both of those: bands at 133 k-points) on 16 vCPUs (AMD EPYC), summing to 11 h.", "r²SCAN single point with band energies, 14 runs (36 atoms, 216 k-points, spin-polarised): from 1.8 h (bands at 172 k-points) to 2.5 h (bands at 173 k-points) on 32 vCPUs, summing to 32 h.", "BoltzTraP2, band interpolation and Boltzmann transport, 4 runs (36 atoms): from 11 s (48 bands, 42 irreducible k-points) to 16 s (50 bands, 690 irreducible k-points) on 4 vCPUs, summing to 54 s.", "Together these used 1192 vCPU-hours."]}}